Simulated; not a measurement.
{"formula": "CaPd3Si2", "space_group": "P6/mmm", "property": "Bader charges", "method": {"name": "r²SCAN, with Bader's analysis of the density", "program": "our DFT code", "known_error": "In our tests on over 100 crystals, our DFT code's and VASP's mean charges of an element differed by 0.01 e in the median, and by about 0.3 e at most, in perchlorates, where our DFT code's match a calculation with all the electrons."}, "notes": ["A Bader charge is not an oxidation state: in a salt it's usually smaller, and in an alloy it also counts how the atoms share the space.", "Our own script averages the atoms' charges, and gives any maximum of the density on a bond between two like atoms of a non-metal or metalloid to those atoms.", "Electrons between the atoms, as in an electride, count as an atom's unless the density has a maximum there."], "caution": "The crystal's structure or ground state is in some doubt; see the notes after the results.", "values": {"mean_charges_e": {"Ca": 1.47, "Pd": -0.76, "Si": 0.41}, "mean_basin_volumes_Å3": {"Ca": 13.8, "Pd": 20.1, "Si": 14.0}}, "structure": {"cell": {"a": 5.617, "c": 3.739}, "sites": [["Ca", "1a", 0, 0, 0], ["Pd", "3g", 0.5, 0, 0.5], ["Si", "2c", "1/3", "2/3", 0]], "relaxed_in": "r²SCAN", "starting_structure": "a calculated one from the Alexandria database"}, "ground_state": {"method": "r²SCAN", "program": "our DFT code", "energy_above_hull_meV_per_atom": 63, "magnetic_order": "none"}, "notes_on_the_results": {"notes": ["The remaining notes are on the crystal's structure and ground state.", "The crystal lies 63 meV per atom above another structure of this formula, one built by analogy with a form of NaPd₃Si₂, in space group Imm2."]}, "run_times": {"this_property": ["Our DFT code, r²SCAN single point with Bader charges (6 atoms, 1,053 k-points): 24 s on 4 vCPUs (Intel Xeon)."]}}